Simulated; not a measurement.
{"formula": "BaCa2Ti2H14", "space_group": "I4/mmm", "property": "Seebeck coefficient against doping and temperature", "of": {"carriers": "electrons"}, "method": {"name": "Boltzmann equation at a constant relaxation time, on HSE06's bands with spin–orbit coupling, as our own script fitted them to its levels and r²SCAN's", "program": "The DFT code and BoltzTraP2 26.3.1", "known_error": "In our only tests with gaps over 1 eV in r²SCAN, on three oxides and TiCoSb, whose gaps reach 2.2 eV, it fell short of all 14 measured coefficients, typically by a third."}, "notes": ["BoltzTraP2 interpolated the bands from 77 k-points that symmetry leaves distinct, and misses further points near the edges by about 1 meV.", "Each mass is that of one parabolic band with as many electrons and the same conductivity or Seebeck coefficient.", "The values without an axis are for grains of all orientations side by side.", "While one sign of carrier conducts, the coefficient depends on how the relaxation time changes with energy, and not on its length. The second set of values has scattering in proportion to the density of states, which in doped crystals missed measurements by more, nearly always falling short, and sometimes had the wrong sign.", "The highest power factor is sought among the dopings of 10¹⁷ to 10²¹ per cm³ that give the coefficient the carriers' own sign, and leave the Fermi level within 0.5 eV of the gap.", "Doping only moves the Fermi level in the static crystal's bands, which is crude at 10²¹ per cm³. Phonon drag and polarons are left out, and whether the crystal can be so doped or so heated isn't calculated.", "The remaining notes are on the crystal's structure and ground state.", "The gap in r²SCAN is typically 20 to 30% too narrow, by our tests."], "values": {"net_doping_per_cm3": [1e+18, 1e+19, 1e+20, 1e+21], "seebeck_coefficient_microvolt_per_K": {"300 K": [-480, -285, -115, -28], "600 K": [-572, -375, -188, -56], "900 K": [-628, -431, -239, -85]}, "seebeck_coefficient_with_scattering_by_density_of_states_microvolt_per_K": {"300 K": [-425, -233, -74, 3], "600 K": [-514, -317, -134, -2], "900 K": [-565, -367, -176, -18]}, "seebeck_coefficient_by_axis_microvolt_per_K": {"a": {"300 K": [-480, -285, -115, -31], "600 K": [-574, -376, -190, -63], "900 K": [-632, -434, -243, -93]}, "c": {"300 K": [-480, -285, -114, -23], "600 K": [-570, -373, -185, -42], "900 K": [-622, -424, -231, -69]}}, "conductivity_over_relaxation_time_1e18_per_ohm_m_s": {"300 K": [0.03, 0.29, 2.8, 18], "600 K": [0.027, 0.26, 2.5, 17], "900 K": [0.023, 0.23, 2.2, 16]}, "conductivity_over_relaxation_time_by_axis_1e18_per_ohm_m_s": {"a": {"300 K": [0.028, 0.28, 2.6, 18], "600 K": [0.025, 0.25, 2.4, 17], "900 K": [0.022, 0.22, 2.1, 16]}, "c": {"300 K": [0.033, 0.33, 3.1, 19], "600 K": [0.03, 0.29, 2.8, 18], "900 K": [0.025, 0.25, 2.4, 15]}}, "fermi_level_above_the_conduction_band_bottom_eV": {"300 K": [-0.08, -0.02, 0.07, 0.32], "600 K": [-0.22, -0.1, 0.04, 0.3], "900 K": [-0.38, -0.2, -0.01, 0.28]}, "conductivity_mass_in_electron_masses": {"300 K": [0.95, 0.96, 1.0, 1.5], "600 K": [1.1, 1.1, 1.1, 1.6], "900 K": [1.2, 1.2, 1.3, 1.8]}, "seebeck_mass_in_electron_masses": {"300 K": [0.9, 0.9, 0.92, 0.94], "600 K": [0.92, 0.92, 0.93, 0.95], "900 K": [0.95, 0.95, 0.96, 0.99]}, "highest_power_factor_over_relaxation_time_1e10_W_per_m_K2_s": {"300 K": 3.7, "600 K": 9.4, "900 K": 15}, "doping_at_that_power_factor_per_cm3": {"300 K": 7e+19, "600 K": 2e+20, "900 K": 3e+20}, "seebeck_coefficient_at_that_power_factor_microvolt_per_K": {"300 K": -139, "600 K": -148, "900 K": -158}, "gap_of_these_bands_eV": 2.3}, "structure": {"cell": {"a": 5.191, "c": 13.646}, "sites": [["Ba", "2a", 0, 0, 0], ["Ca", "4d", 0, 0.5, 0.25], ["Ti", "4e", 0, 0, 0.4039], ["H", "4e", 0, 0, 0.2703], ["H", "8j", 0.2392, 0.5, 0], ["H", "16m", 0.2345, 0.2345, 0.3585]], "relaxed_in": "r²SCAN", "starting_structure": "a calculated one from the Open Quantum Materials Database"}, "ground_state": {"method": "r²SCAN", "program": "dft", "energy_above_hull_meV_per_atom": 0, "magnetic_order": "none"}, "notes_on_the_results": {"notes": ["The bands are r²SCAN's, corrected by a fit to HSE06's own levels at 51 k-points. Near the edges the fit misses a point that is left out of it by about 2 meV, on average.", "The bands have a gap of 2.30 eV, against a gap of 1.73 eV in r²SCAN with spin–orbit coupling.", "Within 0.3 eV of their bottom, the conduction bands have minima at Γ (one valley)."]}, "run_times": {"this_property": ["r²SCAN+SOC single point with band energies, 3 runs (19 atoms, 75 k-points): from 9 s (bands at 8 k-points) to 19 s (bands at 90 k-points) on 16 vCPUs (AMD EPYC), summing to 38 s.", "Gaussian-process model of a hybrid's correction to the bands, 3 runs: 1 s each on 4 vCPUs (AMD EPYC), summing to 3 s.", "HSE06+SOC single point with band energies, 2 runs (19 atoms, 32 k-points, light settings): 62 s (bands at 24 k-points) and 72 s (bands at 19 k-points) on 16 vCPUs (AMD EPYC).", "BoltzTraP2, band interpolation and Boltzmann transport (19 atoms, 5 bands, 77 irreducible k-points): 4 s on 4 vCPUs (AMD EPYC).", "BoltzTraP2, band interpolation and search for valleys (19 atoms, 5 bands, 77 irreducible k-points): 3 s on 4 vCPUs (AMD EPYC).", "Together these used 47 vCPU-minutes."]}}